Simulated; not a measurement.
{"formula": "BiVO4", "space_group": "I4_1/amd", "property": "the elastic constants, and the bulk, shear and Young's moduli", "method": {"name": "small strains, starting from the crystal as relaxed in revPBE", "program": "our DFT code", "run_in": "revPBE", "as_run": ["Our DFT code strained the relaxed crystal, in revPBE."], "by_quantity": ["bulk modulus: revPBE, Hill's mean"], "in_general": "The cell is strained slightly along each independent direction, its atoms are relaxed, and the elastic constants are read from the stresses, in the ground state's own method and magnetic order. The moduli are Hill's means for a dense polycrystal at 0 K. They say how a perfect crystal gives at first, and nothing of when it yields or breaks. Our DFT code, VASP or ABINIT gives the forces and stresses, and our own scripts fit the constants to them. Outside our DFT code they also relax the atoms, and they correct VASP's stress for its cutoff."}, "notes": ["Our DFT code strained the relaxed crystal, in revPBE."], "caution": "Some of these results are doubtful; see the notes after them.", "structure": {"origin_choice": 2, "cell": {"a": 7.468, "c": 6.496}, "sites": [["Bi", "4a", 0, 0.75, 0.125], ["V", "4b", 0, 0.25, 0.375], ["O", "16h", 0, 0.0705, 0.2061]], "relaxed_in": "revPBE", "starting_structure": "a measured one from the Crystallography Open Database"}, "values": {"bulk_modulus_in_GPa": 98, "shear_modulus_in_GPa": 34, "Young's_modulus_in_GPa": 91}, "notes_on_the_results": {"notes": ["Elastic constants in GPa (atoms relaxed under strains of about 1%, x along a and y in the plane of a and b): C₁₁ = 150, C₁₂ = 38.4, C₁₃ = 76.9, C₃₃ = 249, C₄₄ = 33.8, C₆₆ = 12.0.", "A polycrystal, by Hill's mean: bulk modulus 98.1 GPa, shear modulus 33.9 GPa, Young's modulus 91.2 GPa, Poisson's ratio 0.35. The crystal is so anisotropic that the mean is only a rough guide, since Reuss's and Voigt's bounds put the shear modulus between 28.1 and 39.7 GPa."]}, "run_times": {"this_calculation": ["Our DFT code, revPBE relaxation in a fixed cell for the elastic constants, 2 runs (12 atoms, 5×5×5 k-mesh): 14 s (7 steps) and 17 s (6 steps) on 16 vCPUs.", "Our DFT code, revPBE relaxation in a fixed cell for the elastic constants, 3 runs (12 atoms, 5×5×5 k-mesh): from 6 s (1 step) to 12 s (4 steps) on 4 vCPUs (AMD EPYC), summing to 30 s.", "Together these used 10 vCPU-minutes."]}}